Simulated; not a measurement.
{"formula": "Sc5Ni4Pd", "space_group": "P4/mmm", "property": "Bader charges", "method": {"name": "r²SCAN, with Bader's analysis of the density", "program": "our DFT code", "known_error": "In our tests on over 100 crystals, our DFT code's and VASP's mean charges of an element differed by 0.01 e in the median, and by about 0.3 e at most, in perchlorates, where our DFT code's match a calculation with all the electrons."}, "notes": ["A Bader charge is not an oxidation state: in a salt it's usually smaller, and in an alloy it also counts how the atoms share the space.", "Our own script averages the atoms' charges, and gives any maximum of the density on a bond between two like atoms of a non-metal or metalloid to those atoms.", "Electrons between the atoms, as in an electride, count as an atom's unless the density has a maximum there."], "values": {"mean_charges_e": {"Sc": 1.5, "Ni": -1.5, "Pd": -1.51}, "mean_basin_volumes_Å3": {"Sc": 10.9, "Ni": 20.6, "Pd": 23.8}}, "structure": {"cell": {"a": 3.168, "c": 15.981}, "sites": [["Sc", "1a", 0, 0, 0], ["Sc", "2g", 0, 0, 0.1957], ["Sc", "2g", 0, 0, 0.3913], ["Ni", "2h", 0.5, 0.5, 0.0975], ["Ni", "2h", 0.5, 0.5, 0.2941], ["Pd", "1d", 0.5, 0.5, 0.5]], "relaxed_in": "r²SCAN", "starting_structure": "a calculated one from the Alexandria database"}, "ground_state": {"method": "r²SCAN", "program": "our DFT code", "energy_above_hull_meV_per_atom": 2, "magnetic_order": "none"}, "run_times": {"this_property": ["Our DFT code, r²SCAN single point with Bader charges (10 atoms, 576 k-points): 28 s on 4 vCPUs (AMD EPYC)."]}}